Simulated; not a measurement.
{"series": "Oxygen vacancies in whole cells of amorphous Ga–Zn oxides", "what_changes": "Zn's share of the cations, and the rate of cooling where the members' names differ in it", "about": "These values are gathered from the members' own records, and the series may have further members that aren't given here. A pair of members is compared in the methods that have both. The methods disagree on it if two put it in opposite orders, each by more than any stated margin, and it's otherwise too close to tell if one is within that margin. Signs are counted likewise. A percentage is null where the mean size is within the margin. Agreement between methods doesn't show that they're right.", "quantities": [{"quantity": "the mean over cells of the level (+2/0) between a cell's lowest forms, from the conduction edge, in eV", "methods_and_checks": ["Plane-wave PAW DFT, in periodic amorphous cells of about 72 metal atoms that a learned potential quenched and r²SCAN relaxed. r²SCAN found the structures, and the hybrids are single points there. DD-PBE0 has 1/ε∞ of exact exchange, and HISS is a double range-separated hybrid. \"HSE06, relaxed\" is no single point, but has each structure converged again in HSE06. The hybrids ran only at each cell's weightiest sites and saddles, of which there are mostly 10 to 25. The ionised vacancy's lowest site is the lowest of a search with a short anneal, net of any lasting gain that was found in the glass, and without changes that span the cell, which can lie lower. A neutral form counts only if it keeps its electrons, though one that gives them to the conduction band may lie lower. The methods share their cells, so they can agree on a difference that is only the cells' scatter, and the margin is only about one standard error of a difference. A formation energy has the Fermi level at the same method's conduction edge, with the atoms at rest, counts O from ½O₂ and H from ½H₂, and has Kumagai and Oba's correction for a charge's images, as the mean over the cell's converged structures at that charge. The level is the Fermi level at which the lowest forms that were found at the two charges tie, wherever they lie in the cell. It's counted from that edge, so one in the gap is negative. We found no measured thermodynamic level or formation energy of this defect in an amorphous film, so those and their trends with composition are unchecked. In crystalline ZnO, each method makes the vacancy deep, with no stable +1 charge, as is observed. Its filled level's depth there was 32% (1.0 eV) less than its absorption peak's energy in HSE06, which misses our bar of 0.8 eV, and 9 to 11% less in DD-PBE0 and HISS. With no bar set, 53 neutral vacancies' filled levels in amorphous InGaZnO₄ were compared with the mean optical depths of states in two sorts of transistor, which were put down to vacancies only by comparison with DFT. On average HSE06's were 17 and 31% too shallow, DD-PBE0's 36 and 13% too deep, and HISS's within 15%. HSE06's gap of amorphous InGaZnO₄ is 21% under measured ones, and DD-PBE0's and HISS's are 8 to 9% over."], "members": [{"member": "In:Ga:Zn = 0:1:0, cooled at 10 K/ps", "note": "8 cells have it, and the standard error is about 0.06.", "r²SCAN": -0.09, "HSE06": -0.32, "DD-PBE0": -0.82, "HISS": -0.6, "HSE06, relaxed": -0.34}, {"member": "In:Ga:Zn = 0:5:1, cooled at 10 K/ps", "note": "8 cells have it, and the standard error is about 0.04.", "r²SCAN": -0.1, "HSE06": -0.34, "DD-PBE0": -0.85, "HISS": -0.64, "HSE06, relaxed": -0.36}, {"member": "In:Ga:Zn = 0:2:1, cooled at 10 K/ps", "note": "8 cells have it, and the standard error is about 0.08.", "r²SCAN": -0.05, "HSE06": -0.3, "DD-PBE0": -0.81, "HISS": -0.55, "HSE06, relaxed": -0.32}, {"member": "In:Ga:Zn = 0:1:1, cooled at 10 K/ps", "note": "8 cells have it, and the standard error is about 0.06.", "r²SCAN": 0.16, "HSE06": -0.09, "DD-PBE0": -0.58, "HISS": -0.37, "HSE06, relaxed": -0.1}, {"member": "In:Ga:Zn = 0:1:2, cooled at 30 K/ps", "note": "7 cells have it, and the standard error is about 0.07.", "r²SCAN": 0.08, "HSE06": -0.14, "DD-PBE0": -0.62, "HISS": -0.42, "HSE06, relaxed": -0.16}, {"member": "In:Ga:Zn = 0:1:5, cooled at 30 K/ps", "note": "7 cells have it, and the standard error is about 0.07.", "r²SCAN": 0.22, "HSE06": -0.02, "DD-PBE0": -0.48, "HISS": -0.36, "HSE06, relaxed": -0.04}], "agreement": {"margin": 0.11, "all methods": {"on_each_member's_sign": {"agree": 0, "disagree": 2, "too_close_to_tell": 4}, "on_each_pair's_order": {"agree": 9, "disagree": 0, "too_close_to_tell": 6}}, "HSE06 against r²SCAN": {"on_each_member's_sign": {"agree": 0, "disagree": 0, "too_close_to_tell": 6}, "on_each_pair's_order": {"agree": 10, "disagree": 0, "too_close_to_tell": 5}, "mean_difference": -0.238, "mean_absolute_difference_as_percent_of_the_mean_size": 204.3, "mean_absolute_difference_in_changes_between_members_as_percent_of_their_mean_size": 8.5}, "DD-PBE0 against r²SCAN": {"on_each_member's_sign": {"agree": 0, "disagree": 2, "too_close_to_tell": 4}, "on_each_pair's_order": {"agree": 10, "disagree": 0, "too_close_to_tell": 5}, "mean_difference": -0.73, "mean_absolute_difference_as_percent_of_the_mean_size": 625.7}, "HISS against r²SCAN": {"on_each_member's_sign": {"agree": 0, "disagree": 2, "too_close_to_tell": 4}, "on_each_pair's_order": {"agree": 9, "disagree": 0, "too_close_to_tell": 6}, "mean_difference": -0.527, "mean_absolute_difference_as_percent_of_the_mean_size": 451.4}, "HSE06, relaxed against r²SCAN": {"on_each_member's_sign": {"agree": 0, "disagree": 0, "too_close_to_tell": 6}, "on_each_pair's_order": {"agree": 10, "disagree": 0, "too_close_to_tell": 5}, "mean_difference": -0.257, "mean_absolute_difference_as_percent_of_the_mean_size": 220.0, "mean_absolute_difference_in_changes_between_members_as_percent_of_their_mean_size": 7.3}}}, {"quantity": "the mean over cells of a cell's lowest formation energy at charge +2, with the Fermi level at the conduction edge, in eV", "methods_and_checks": ["Plane-wave PAW DFT, in periodic amorphous cells of about 72 metal atoms that a learned potential quenched and r²SCAN relaxed. r²SCAN found the structures, and the hybrids are single points there. DD-PBE0 has 1/ε∞ of exact exchange, and HISS is a double range-separated hybrid. \"HSE06, relaxed\" is no single point, but has each structure converged again in HSE06. The hybrids ran only at each cell's weightiest sites and saddles, of which there are mostly 10 to 25. The ionised vacancy's lowest site is the lowest of a search with a short anneal, net of any lasting gain that was found in the glass, and without changes that span the cell, which can lie lower. A neutral form counts only if it keeps its electrons, though one that gives them to the conduction band may lie lower. The methods share their cells, so they can agree on a difference that is only the cells' scatter, and the margin is only about one standard error of a difference. A formation energy has the Fermi level at the same method's conduction edge, with the atoms at rest, counts O from ½O₂ and H from ½H₂, and has Kumagai and Oba's correction for a charge's images, as the mean over the cell's converged structures at that charge. The level is the Fermi level at which the lowest forms that were found at the two charges tie, wherever they lie in the cell. It's counted from that edge, so one in the gap is negative. We found no measured thermodynamic level or formation energy of this defect in an amorphous film, so those and their trends with composition are unchecked. In crystalline ZnO, each method makes the vacancy deep, with no stable +1 charge, as is observed. Its filled level's depth there was 32% (1.0 eV) less than its absorption peak's energy in HSE06, which misses our bar of 0.8 eV, and 9 to 11% less in DD-PBE0 and HISS. With no bar set, 53 neutral vacancies' filled levels in amorphous InGaZnO₄ were compared with the mean optical depths of states in two sorts of transistor, which were put down to vacancies only by comparison with DFT. On average HSE06's were 17 and 31% too shallow, DD-PBE0's 36 and 13% too deep, and HISS's within 15%. HSE06's gap of amorphous InGaZnO₄ is 21% under measured ones, and DD-PBE0's and HISS's are 8 to 9% over."], "members": [{"member": "In:Ga:Zn = 0:1:0, cooled at 10 K/ps", "note": "8 cells have it, and the standard error is about 0.13.", "r²SCAN": 3.19, "HSE06": 3.48, "DD-PBE0": 4.58, "HISS": 4.39, "HSE06, relaxed": 3.53}, {"member": "In:Ga:Zn = 0:5:1, cooled at 10 K/ps", "note": "8 cells have it, and the standard error is about 0.08.", "r²SCAN": 3.13, "HSE06": 3.44, "DD-PBE0": 4.56, "HISS": 4.36, "HSE06, relaxed": 3.48}, {"member": "In:Ga:Zn = 0:2:1, cooled at 10 K/ps", "note": "8 cells have it, and the standard error is about 0.11.", "r²SCAN": 3.03, "HSE06": 3.37, "DD-PBE0": 4.53, "HISS": 4.27, "HSE06, relaxed": 3.42}, {"member": "In:Ga:Zn = 0:1:1, cooled at 10 K/ps", "note": "8 cells have it, and the standard error is about 0.11.", "r²SCAN": 2.76, "HSE06": 3.08, "DD-PBE0": 4.17, "HISS": 4.0, "HSE06, relaxed": 3.11}, {"member": "In:Ga:Zn = 0:1:2, cooled at 30 K/ps", "note": "7 cells have it, and the standard error is about 0.12.", "r²SCAN": 2.81, "HSE06": 3.1, "DD-PBE0": 4.16, "HISS": 4.03, "HSE06, relaxed": 3.13}, {"member": "In:Ga:Zn = 0:1:5, cooled at 30 K/ps", "note": "7 cells have it, and the standard error is about 0.13.", "r²SCAN": 2.43, "HSE06": 2.76, "DD-PBE0": 3.73, "HISS": 3.76, "HSE06, relaxed": 2.78}], "agreement": {"margin": 0.19, "all methods": {"on_each_member's_sign": {"agree": 6, "disagree": 0}, "on_each_pair's_order": {"agree": 11, "disagree": 0, "too_close_to_tell": 4}}, "HSE06 against r²SCAN": {"on_each_member's_sign": {"agree": 6, "disagree": 0}, "on_each_pair's_order": {"agree": 11, "disagree": 0, "too_close_to_tell": 4}, "mean_difference": 0.313, "mean_absolute_difference_as_percent_of_the_mean_size": 10.8, "mean_absolute_difference_in_changes_between_members_as_percent_of_their_mean_size": 7.4}, "DD-PBE0 against r²SCAN": {"on_each_member's_sign": {"agree": 6, "disagree": 0}, "on_each_pair's_order": {"agree": 11, "disagree": 0, "too_close_to_tell": 4}, "mean_difference": 1.4, "mean_absolute_difference_as_percent_of_the_mean_size": 48.3, "mean_absolute_difference_in_changes_between_members_as_percent_of_their_mean_size": 24.6}, "HISS against r²SCAN": {"on_each_member's_sign": {"agree": 6, "disagree": 0}, "on_each_pair's_order": {"agree": 11, "disagree": 0, "too_close_to_tell": 4}, "mean_difference": 1.24, "mean_absolute_difference_as_percent_of_the_mean_size": 43.0, "mean_absolute_difference_in_changes_between_members_as_percent_of_their_mean_size": 14.0}, "HSE06, relaxed against r²SCAN": {"on_each_member's_sign": {"agree": 6, "disagree": 0}, "on_each_pair's_order": {"agree": 11, "disagree": 0, "too_close_to_tell": 4}, "mean_difference": 0.35, "mean_absolute_difference_as_percent_of_the_mean_size": 12.1, "mean_absolute_difference_in_changes_between_members_as_percent_of_their_mean_size": 7.4}}}, {"quantity": "the mean over cells of a cell's lowest formation energy at charge 0, with the Fermi level at the conduction edge, in eV", "methods_and_checks": ["Plane-wave PAW DFT, in periodic amorphous cells of about 72 metal atoms that a learned potential quenched and r²SCAN relaxed. r²SCAN found the structures, and the hybrids are single points there. DD-PBE0 has 1/ε∞ of exact exchange, and HISS is a double range-separated hybrid. \"HSE06, relaxed\" is no single point, but has each structure converged again in HSE06. The hybrids ran only at each cell's weightiest sites and saddles, of which there are mostly 10 to 25. The ionised vacancy's lowest site is the lowest of a search with a short anneal, net of any lasting gain that was found in the glass, and without changes that span the cell, which can lie lower. A neutral form counts only if it keeps its electrons, though one that gives them to the conduction band may lie lower. The methods share their cells, so they can agree on a difference that is only the cells' scatter, and the margin is only about one standard error of a difference. A formation energy has the Fermi level at the same method's conduction edge, with the atoms at rest, counts O from ½O₂ and H from ½H₂, and has Kumagai and Oba's correction for a charge's images, as the mean over the cell's converged structures at that charge. The level is the Fermi level at which the lowest forms that were found at the two charges tie, wherever they lie in the cell. It's counted from that edge, so one in the gap is negative. We found no measured thermodynamic level or formation energy of this defect in an amorphous film, so those and their trends with composition are unchecked. In crystalline ZnO, each method makes the vacancy deep, with no stable +1 charge, as is observed. Its filled level's depth there was 32% (1.0 eV) less than its absorption peak's energy in HSE06, which misses our bar of 0.8 eV, and 9 to 11% less in DD-PBE0 and HISS. With no bar set, 53 neutral vacancies' filled levels in amorphous InGaZnO₄ were compared with the mean optical depths of states in two sorts of transistor, which were put down to vacancies only by comparison with DFT. On average HSE06's were 17 and 31% too shallow, DD-PBE0's 36 and 13% too deep, and HISS's within 15%. HSE06's gap of amorphous InGaZnO₄ is 21% under measured ones, and DD-PBE0's and HISS's are 8 to 9% over."], "members": [{"member": "In:Ga:Zn = 0:1:0, cooled at 10 K/ps", "note": "8 cells have it, and the standard error is about 0.06.", "r²SCAN": 3.01, "HSE06": 2.84, "DD-PBE0": 2.94, "HISS": 3.18, "HSE06, relaxed": 2.85}, {"member": "In:Ga:Zn = 0:5:1, cooled at 10 K/ps", "note": "8 cells have it, and the standard error is about 0.06.", "r²SCAN": 2.93, "HSE06": 2.75, "DD-PBE0": 2.85, "HISS": 3.07, "HSE06, relaxed": 2.75}, {"member": "In:Ga:Zn = 0:2:1, cooled at 10 K/ps", "note": "8 cells have it, and the standard error is about 0.06.", "r²SCAN": 2.93, "HSE06": 2.78, "DD-PBE0": 2.9, "HISS": 3.17, "HSE06, relaxed": 2.78}, {"member": "In:Ga:Zn = 0:1:1, cooled at 10 K/ps", "note": "8 cells have it, and the standard error is about 0.04.", "r²SCAN": 3.08, "HSE06": 2.91, "DD-PBE0": 3.0, "HISS": 3.26, "HSE06, relaxed": 2.9}, {"member": "In:Ga:Zn = 0:1:2, cooled at 30 K/ps", "note": "7 cells have it, and the standard error is about 0.04.", "r²SCAN": 2.96, "HSE06": 2.82, "DD-PBE0": 2.93, "HISS": 3.2, "HSE06, relaxed": 2.82}, {"member": "In:Ga:Zn = 0:1:5, cooled at 30 K/ps", "note": "7 cells have it, and the standard error is about 0.08.", "r²SCAN": 2.86, "HSE06": 2.71, "DD-PBE0": 2.78, "HISS": 3.05, "HSE06, relaxed": 2.71}], "agreement": {"margin": 0.11, "all methods": {"on_each_member's_sign": {"agree": 6, "disagree": 0}, "on_each_pair's_order": {"agree": 3, "disagree": 0, "too_close_to_tell": 12}}, "HSE06 against r²SCAN": {"on_each_member's_sign": {"agree": 6, "disagree": 0}, "on_each_pair's_order": {"agree": 4, "disagree": 0, "too_close_to_tell": 11}, "mean_difference": -0.16, "mean_absolute_difference_as_percent_of_the_mean_size": 5.4, "mean_absolute_difference_in_changes_between_members_as_percent_of_their_mean_size": null}, "DD-PBE0 against r²SCAN": {"on_each_member's_sign": {"agree": 6, "disagree": 0}, "on_each_pair's_order": {"agree": 3, "disagree": 0, "too_close_to_tell": 12}, "mean_difference": -0.0617, "mean_absolute_difference_as_percent_of_the_mean_size": 2.1, "mean_absolute_difference_in_changes_between_members_as_percent_of_their_mean_size": null}, "HISS against r²SCAN": {"on_each_member's_sign": {"agree": 6, "disagree": 0}, "on_each_pair's_order": {"agree": 3, "disagree": 0, "too_close_to_tell": 12}, "mean_difference": 0.193, "mean_absolute_difference_as_percent_of_the_mean_size": 6.5, "mean_absolute_difference_in_changes_between_members_as_percent_of_their_mean_size": null}, "HSE06, relaxed against r²SCAN": {"on_each_member's_sign": {"agree": 6, "disagree": 0}, "on_each_pair's_order": {"agree": 4, "disagree": 0, "too_close_to_tell": 11}, "mean_difference": -0.16, "mean_absolute_difference_as_percent_of_the_mean_size": 5.4, "mean_absolute_difference_in_changes_between_members_as_percent_of_their_mean_size": null}}}, {"quantity": "the mean over cells of the long-range barrier at charge +2, in eV", "methods_and_checks": ["Plane-wave PAW DFT, in periodic amorphous cells of about 72 metal atoms that a learned potential quenched and r²SCAN relaxed. r²SCAN found the structures, and the hybrids are single points there. DD-PBE0 has 1/ε∞ of exact exchange, and HISS is a double range-separated hybrid. \"HSE06, relaxed\" is no single point, but has each structure converged again in HSE06. The hybrids ran only at each cell's weightiest sites and saddles, of which there are mostly 10 to 25. The ionised vacancy's lowest site is the lowest of a search with a short anneal, net of any lasting gain that was found in the glass, and without changes that span the cell, which can lie lower. A neutral form counts only if it keeps its electrons, though one that gives them to the conduction band may lie lower. The methods share their cells, so they can agree on a difference that is only the cells' scatter, and the margin is only about one standard error of a difference. D is the diffusivity of one defect of charge +2 on a cell's network of hops, and the barrier is that of the lowest way across it. D is the vacancy's, as the net flow of O that it carries, and not a tracer's. D at the edge is for the Fermi level at the conduction edge, if the ionised vacancy freely becomes the cell's lowest neutral one, which is assumed not to move. That one's hops would raise it, and a lower neutral form would lower it. It leaves out the charge +1, and the change in vibrations between those two. We found no measured barrier or rate that is known to be this defect's, so these values are unchecked. Models of films' anneals and transistors' drift that were built on like calculations have missed their tests against measurements."], "members": [{"member": "In:Ga:Zn = 0:1:0, cooled at 10 K/ps", "note": "8 cells have it, and the standard error is about 0.09.", "r²SCAN": 1.7, "HSE06": 1.73, "DD-PBE0": 1.81, "HISS": 1.96, "HSE06, relaxed": 1.74}, {"member": "In:Ga:Zn = 0:5:1, cooled at 10 K/ps", "note": "8 cells have it, and the standard error is about 0.08.", "r²SCAN": 1.65, "HSE06": 1.68, "DD-PBE0": 1.74, "HISS": 1.81, "HSE06, relaxed": 1.68}, {"member": "In:Ga:Zn = 0:2:1, cooled at 10 K/ps", "note": "8 cells have it, and the standard error is about 0.10.", "r²SCAN": 1.56, "HSE06": 1.62, "DD-PBE0": 1.7, "HISS": 1.87, "HSE06, relaxed": 1.62}, {"member": "In:Ga:Zn = 0:1:1, cooled at 10 K/ps", "note": "8 cells have it, and the standard error is about 0.08.", "r²SCAN": 1.75, "HSE06": 1.84, "DD-PBE0": 1.89, "HISS": 2.02, "HSE06, relaxed": 1.84}, {"member": "In:Ga:Zn = 0:1:2, cooled at 30 K/ps", "note": "7 cells have it, and the standard error is about 0.10.", "r²SCAN": 1.47, "HSE06": 1.55, "DD-PBE0": 1.57, "HISS": 1.64, "HSE06, relaxed": 1.55}, {"member": "In:Ga:Zn = 0:1:5, cooled at 30 K/ps", "note": "7 cells have it, and the standard error is about 0.04.", "r²SCAN": 1.5, "HSE06": 1.57, "DD-PBE0": 1.59, "HISS": 1.67, "HSE06, relaxed": 1.58}], "agreement": {"margin": 0.14, "all methods": {"on_each_member's_sign": {"agree": 6, "disagree": 0}, "on_each_pair's_order": {"agree": 5, "disagree": 0, "too_close_to_tell": 10}}, "HSE06 against r²SCAN": {"on_each_member's_sign": {"agree": 6, "disagree": 0}, "on_each_pair's_order": {"agree": 5, "disagree": 0, "too_close_to_tell": 10}, "mean_difference": 0.06, "mean_absolute_difference_as_percent_of_the_mean_size": 3.7, "mean_absolute_difference_in_changes_between_members_as_percent_of_their_mean_size": null}, "DD-PBE0 against r²SCAN": {"on_each_member's_sign": {"agree": 6, "disagree": 0}, "on_each_pair's_order": {"agree": 7, "disagree": 0, "too_close_to_tell": 8}, "mean_difference": 0.112, "mean_absolute_difference_as_percent_of_the_mean_size": 7.0, "mean_absolute_difference_in_changes_between_members_as_percent_of_their_mean_size": null}, "HISS against r²SCAN": {"on_each_member's_sign": {"agree": 6, "disagree": 0}, "on_each_pair's_order": {"agree": 6, "disagree": 0, "too_close_to_tell": 9}, "mean_difference": 0.223, "mean_absolute_difference_as_percent_of_the_mean_size": 13.9, "mean_absolute_difference_in_changes_between_members_as_percent_of_their_mean_size": null}, "HSE06, relaxed against r²SCAN": {"on_each_member's_sign": {"agree": 6, "disagree": 0}, "on_each_pair's_order": {"agree": 5, "disagree": 0, "too_close_to_tell": 10}, "mean_difference": 0.0633, "mean_absolute_difference_as_percent_of_the_mean_size": 3.9, "mean_absolute_difference_in_changes_between_members_as_percent_of_their_mean_size": null}}}, {"quantity": "the mean over cells of the formation energy at charge +2 at the top of the lowest way of hops across a cell, with the Fermi level at the conduction edge, in eV", "methods_and_checks": ["Plane-wave PAW DFT, in periodic amorphous cells of about 72 metal atoms that a learned potential quenched and r²SCAN relaxed. r²SCAN found the structures, and the hybrids are single points there. DD-PBE0 has 1/ε∞ of exact exchange, and HISS is a double range-separated hybrid. \"HSE06, relaxed\" is no single point, but has each structure converged again in HSE06. The hybrids ran only at each cell's weightiest sites and saddles, of which there are mostly 10 to 25. The ionised vacancy's lowest site is the lowest of a search with a short anneal, net of any lasting gain that was found in the glass, and without changes that span the cell, which can lie lower. A neutral form counts only if it keeps its electrons, though one that gives them to the conduction band may lie lower. The methods share their cells, so they can agree on a difference that is only the cells' scatter, and the margin is only about one standard error of a difference. A formation energy has the Fermi level at the same method's conduction edge, with the atoms at rest, counts O from ½O₂ and H from ½H₂, and has Kumagai and Oba's correction for a charge's images, as the mean over the cell's converged structures at that charge. The level is the Fermi level at which the lowest forms that were found at the two charges tie, wherever they lie in the cell. It's counted from that edge, so one in the gap is negative. We found no measured barrier or rate that is known to be this defect's, so these values are unchecked. Models of films' anneals and transistors' drift that were built on like calculations have missed their tests against measurements."], "members": [{"member": "In:Ga:Zn = 0:1:0, cooled at 10 K/ps", "note": "8 cells have it, and the standard error is about 0.11.", "r²SCAN": 4.89, "HSE06": 5.22, "DD-PBE0": 6.39, "HISS": 6.35, "HSE06, relaxed": 5.27}, {"member": "In:Ga:Zn = 0:5:1, cooled at 10 K/ps", "note": "8 cells have it, and the standard error is about 0.09.", "r²SCAN": 4.78, "HSE06": 5.12, "DD-PBE0": 6.3, "HISS": 6.17, "HSE06, relaxed": 5.16}, {"member": "In:Ga:Zn = 0:2:1, cooled at 10 K/ps", "note": "8 cells have it, and the standard error is about 0.06.", "r²SCAN": 4.59, "HSE06": 4.99, "DD-PBE0": 6.23, "HISS": 6.15, "HSE06, relaxed": 5.04}, {"member": "In:Ga:Zn = 0:1:1, cooled at 10 K/ps", "note": "8 cells have it, and the standard error is about 0.07.", "r²SCAN": 4.51, "HSE06": 4.92, "DD-PBE0": 6.06, "HISS": 6.02, "HSE06, relaxed": 4.95}, {"member": "In:Ga:Zn = 0:1:2, cooled at 30 K/ps", "note": "7 cells have it, and the standard error is about 0.07.", "r²SCAN": 4.28, "HSE06": 4.65, "DD-PBE0": 5.73, "HISS": 5.67, "HSE06, relaxed": 4.68}, {"member": "In:Ga:Zn = 0:1:5, cooled at 30 K/ps", "note": "7 cells have it, and the standard error is about 0.13.", "r²SCAN": 3.93, "HSE06": 4.34, "DD-PBE0": 5.32, "HISS": 5.42, "HSE06, relaxed": 4.36}], "agreement": {"margin": 0.19, "all methods": {"on_each_member's_sign": {"agree": 6, "disagree": 0}, "on_each_pair's_order": {"agree": 10, "disagree": 0, "too_close_to_tell": 5}}, "HSE06 against r²SCAN": {"on_each_member's_sign": {"agree": 6, "disagree": 0}, "on_each_pair's_order": {"agree": 12, "disagree": 0, "too_close_to_tell": 3}, "mean_difference": 0.377, "mean_absolute_difference_as_percent_of_the_mean_size": 8.4, "mean_absolute_difference_in_changes_between_members_as_percent_of_their_mean_size": 10.0}, "DD-PBE0 against r²SCAN": {"on_each_member's_sign": {"agree": 6, "disagree": 0}, "on_each_pair's_order": {"agree": 11, "disagree": 0, "too_close_to_tell": 4}, "mean_difference": 1.51, "mean_absolute_difference_as_percent_of_the_mean_size": 33.5, "mean_absolute_difference_in_changes_between_members_as_percent_of_their_mean_size": 24.6}, "HISS against r²SCAN": {"on_each_member's_sign": {"agree": 6, "disagree": 0}, "on_each_pair's_order": {"agree": 11, "disagree": 0, "too_close_to_tell": 4}, "mean_difference": 1.47, "mean_absolute_difference_as_percent_of_the_mean_size": 32.6, "mean_absolute_difference_in_changes_between_members_as_percent_of_their_mean_size": 19.4}, "HSE06, relaxed against r²SCAN": {"on_each_member's_sign": {"agree": 6, "disagree": 0}, "on_each_pair's_order": {"agree": 12, "disagree": 0, "too_close_to_tell": 3}, "mean_difference": 0.413, "mean_absolute_difference_as_percent_of_the_mean_size": 9.2, "mean_absolute_difference_in_changes_between_members_as_percent_of_their_mean_size": 8.8}}}, {"quantity": "the mean over cells of log10 of D, in cm²/s, at 300 °C", "methods_and_checks": ["Plane-wave PAW DFT, in periodic amorphous cells of about 72 metal atoms that a learned potential quenched and r²SCAN relaxed. r²SCAN found the structures, and the hybrids are single points there. DD-PBE0 has 1/ε∞ of exact exchange, and HISS is a double range-separated hybrid. \"HSE06, relaxed\" is no single point, but has each structure converged again in HSE06. The hybrids ran only at each cell's weightiest sites and saddles, of which there are mostly 10 to 25. The ionised vacancy's lowest site is the lowest of a search with a short anneal, net of any lasting gain that was found in the glass, and without changes that span the cell, which can lie lower. A neutral form counts only if it keeps its electrons, though one that gives them to the conduction band may lie lower. The methods share their cells, so they can agree on a difference that is only the cells' scatter, and the margin is only about one standard error of a difference. D is the diffusivity of one defect of charge +2 on a cell's network of hops, and the barrier is that of the lowest way across it. D is the vacancy's, as the net flow of O that it carries, and not a tracer's. D at the edge is for the Fermi level at the conduction edge, if the ionised vacancy freely becomes the cell's lowest neutral one, which is assumed not to move. That one's hops would raise it, and a lower neutral form would lower it. It leaves out the charge +1, and the change in vibrations between those two. We found no measured barrier or rate that is known to be this defect's, so these values are unchecked. Models of films' anneals and transistors' drift that were built on like calculations have missed their tests against measurements."], "members": [{"member": "In:Ga:Zn = 0:1:0, cooled at 10 K/ps", "note": "8 cells have it, and the standard error is about 0.6."}, {"member": "In:Ga:Zn = 0:5:1, cooled at 10 K/ps", "note": "8 cells have it, and the standard error is about 0.7.", "r²SCAN": -15.6, "HSE06": -15.8}, {"member": "In:Ga:Zn = 0:2:1, cooled at 10 K/ps", "note": "8 cells have it, and the standard error is about 0.8.", "r²SCAN": -14.7, "HSE06": -15.2, "HSE06, relaxed": -15.1}, {"member": "In:Ga:Zn = 0:1:1, cooled at 10 K/ps", "note": "8 cells have it, and the standard error is about 0.7."}, {"member": "In:Ga:Zn = 0:1:2, cooled at 30 K/ps", "note": "7 cells have it, and the standard error is about 1.0.", "r²SCAN": -13.7, "DD-PBE0": -14.6, "HISS": -15.1}, {"member": "In:Ga:Zn = 0:1:5, cooled at 30 K/ps", "note": "7 cells have it, and the standard error is about 0.5.", "HSE06": -14.9, "DD-PBE0": -15.0, "HISS": -15.6, "HSE06, relaxed": -15.0}]}, {"quantity": "the mean over cells of log10 of D at the edge, in cm²/s, at 300 °C", "methods_and_checks": ["Plane-wave PAW DFT, in periodic amorphous cells of about 72 metal atoms that a learned potential quenched and r²SCAN relaxed. r²SCAN found the structures, and the hybrids are single points there. DD-PBE0 has 1/ε∞ of exact exchange, and HISS is a double range-separated hybrid. \"HSE06, relaxed\" is no single point, but has each structure converged again in HSE06. The hybrids ran only at each cell's weightiest sites and saddles, of which there are mostly 10 to 25. The ionised vacancy's lowest site is the lowest of a search with a short anneal, net of any lasting gain that was found in the glass, and without changes that span the cell, which can lie lower. A neutral form counts only if it keeps its electrons, though one that gives them to the conduction band may lie lower. The methods share their cells, so they can agree on a difference that is only the cells' scatter, and the margin is only about one standard error of a difference. D is the diffusivity of one defect of charge +2 on a cell's network of hops, and the barrier is that of the lowest way across it. D is the vacancy's, as the net flow of O that it carries, and not a tracer's. D at the edge is for the Fermi level at the conduction edge, if the ionised vacancy freely becomes the cell's lowest neutral one, which is assumed not to move. That one's hops would raise it, and a lower neutral form would lower it. It leaves out the charge +1, and the change in vibrations between those two. We found no measured barrier or rate that is known to be this defect's, so these values are unchecked. Models of films' anneals and transistors' drift that were built on like calculations have missed their tests against measurements."], "members": [{"member": "In:Ga:Zn = 0:1:0, cooled at 10 K/ps", "note": "8 cells have it, and the standard error is about 0.9."}, {"member": "In:Ga:Zn = 0:5:1, cooled at 10 K/ps", "note": "8 cells have it, and the standard error is about 0.7."}, {"member": "In:Ga:Zn = 0:2:1, cooled at 10 K/ps", "note": "8 cells have it, and the standard error is about 0.7."}, {"member": "In:Ga:Zn = 0:1:1, cooled at 10 K/ps", "note": "8 cells have it, and the standard error is about 0.6."}, {"member": "In:Ga:Zn = 0:1:2, cooled at 30 K/ps", "note": "7 cells have it, and the standard error is about 0.7.", "r²SCAN": -14.2}, {"member": "In:Ga:Zn = 0:1:5, cooled at 30 K/ps", "note": "7 cells have it, and the standard error is about 1.2."}]}]}